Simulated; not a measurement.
{"formula": "Sc4Co3Ag", "space_group": "P4/mmm", "property": "magnetic ground state among collinear orders", "method": {"name": "r²SCAN", "program": "dft", "known_error": "On metals of V to Ni other than oxides and halides in our tests, it told rightly whether a magnet has a net moment or is an antiferromagnet in 82 of 96, made strong magnets' net moments 14% too large on average, and gave moments to 13 of 22 that have no magnetic order. Its competing phases and elements may have used one too. Put on one zero, their energies agreed within 0.13 meV per atom in nine of ten, but about one magnetic run in fifty ended in another state."}, "notes": ["The moments are spins alone, and a site's is that within a sphere whose radius is about 0.4 of its atom's shortest bond.", "A label such as Sc1 counts that element's sites, in the structure's order.", "r²SCAN puts the magnetic metals Cr, Fe and Co too low in energy beside many of their compounds, so one that has been made can seem unstable, most of all where that element is among its competing phases.", "Plain r²SCAN's moments in the antiferromagnetic metals that we tested were about right where the measured ones are large, but 1 to 2 μB too high where those are about 2 μB or less. Plain r²SCAN also gives moments, small or large, to many metals that have no magnetic order."], "caution": "Some of these results are doubtful; see the notes after them.", "values": {"magnetic_order": "antiferromagnetic", "kind_of_order_is_decided_in_this_method": true, "net_moment_μB_per_formula_unit": 0.0, "site_moments_μB": {"Sc1": [0.36, -0.36], "Sc2": [0.24, -0.24], "Co1": [1.2, -1.2], "Co2": [1.27, -1.27]}, "list_of_orders": [{"order": "the ground state's order (spins opposed in none of the Co1–Co2 pairs at 3.17 Å, none of the Co1–Co1 pairs at 3.19 Å and all of the Co2–Co2 pairs at 6.82 Å)", "energy_meV_per_magnetic_atom": -9.2}, {"order": "parallel spins", "energy_meV_per_magnetic_atom": 0}, {"order": "spins opposed in half of the Co1–Co2 pairs at 3.17 Å, none of the Co1–Co1 pairs at 3.19 Å and all of the Co2–Co2 pairs at 6.82 Å", "energy_meV_per_magnetic_atom": 23}, {"order": "spins opposed in all of the Co1–Co2 pairs at 3.17 Å, none of the Co1–Co1 pairs at 3.19 Å and none of the Co2–Co2 pairs at 6.82 Å", "energy_meV_per_magnetic_atom": 28}]}, "structure": {"cell": {"a": 3.163, "c": 13.334}, "sites": [["Sc", "2g", 0, 0, 0.1167], ["Sc", "2g", 0, 0, 0.3496], ["Co", "1c", 0.5, 0.5, 0], ["Co", "2h", 0.5, 0.5, 0.239], ["Ag", "1d", 0.5, 0.5, 0.5]], "relaxed_in": "r²SCAN", "starting_structure": "a guess, made by putting other elements into another crystal's structure, and relaxing or resizing it with learned potentials"}, "ground_state": {"method": "r²SCAN", "program": "dft", "energy_above_hull_meV_per_atom": 1}, "notes_on_the_results": {"notes": ["By their coarse meshes of k-points, the list's energies can be several meV off.", "Spins are parallel out to 6.37 Å, and opposed in all of the Co2–Co2 pairs at 6.96 Å and in none of the Co1–Co1 pairs at 7.07 Å. The spins form (001) layers 3.2 to 7.0 Å apart, three up and three down.", "This is the lowest state found from 15 collinear starts. The list's distances and energies, per Co, are from rougher runs with fewer k-points, on the structure relaxed from parallel spins. With the two compared states relaxed and with the full k-points, this state lies 14.0 meV per Co below parallel spins. The list leaves out further states, from +33 up."]}}